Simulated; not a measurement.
{"formula": "SrMgB2O5", "space_group": "P2_1/c", "property": "point defect", "of": {"defect": "Al on Mg's site"}, "method": {"name": "HSE06 supercell at one k-point, with the atoms held where r²SCAN left them after a search in PBEsol, and corrected for its size", "program": "VASP 6.6.1, with our DFT code for the band gap and the permittivities, and pydefect 0.10.1 for the correction"}, "notes": ["Charges from +1 to −1 were calculated, in a supercell of 144 atoms whose images lie 12.4 Å apart. There, at one mean-value k-point, away from Γ, VASP relaxed eleven defect structures with PBEsol, and then, with r²SCAN, the best at each charge that the defect held. A relaxation stops, often at its first step in the second functional, once it is predicted to gain under 4 meV more in the first or 8 meV in the second, and that gain is counted. One that runs out of steps may have up to 50 meV left. The size correction (after Kumagai and Oba) uses a static permittivity of 6.9 to 9.0 by axis.", "Only the nearest neighbours are listed, so longer bonds may be left out.", "The remaining notes are on the crystal's structure and ground state.", "The gap in r²SCAN is typically 20 to 30% too narrow, by our tests."], "caution": "Some of these results are doubtful; see the notes after them.", "structure": {"cell": {"a": 6.466, "b": 5.333, "c": 12.036, "beta": 102.59}, "sites": [["Sr", "4e", 0.1852, 0.1097, 0.1905], ["Mg", "4e", 0.347, 0.5857, 0.3945], ["B", "4e", 0.183, 0.0904, 0.4325], ["B", "4e", 0.3558, 0.6334, 0.1172], ["O", "4e", 0.1281, 0.1817, 0.8845], ["O", "4e", 0.1514, 0.6226, 0.8699], ["O", "4e", 0.2849, 0.082, 0.5493], ["O", "4e", 0.3774, 0.6036, 0.2303], ["O", "4e", 0.3978, 0.6493, 0.5666]], "relaxed_in": "r²SCAN", "starting_structure": "a calculated one from the Materials Project"}, "values": {"host_band_gap_eV": 6.62, "stable_charges": [1, -1], "transition_levels": [{"charges": "+1/-1", "above_valence_band_eV": 5.4, "below_conduction_band_eV": 1.22}]}, "ground_state": {"method": "r²SCAN", "program": "our DFT code", "energy_above_hull_meV_per_atom": 0, "magnetic_order": "none"}, "notes_on_the_results": {"notes": ["VASP then ran HSE06 on three of the defect's structures and on the perfect cell, with the atoms held. Those are the states that were stable in r²SCAN or might become so, and the hybrid hasn't tested any other charge. The valence-band top is the perfect cell's highest level, moved by r²SCAN's step from its k-point to the true top, and the gap of 6.6 eV is HSE06's by our DFT code.", "As the Fermi level rises through the gap, the defect's charge goes from +1 to −1. (+1/−1) lies 5.40 eV above the valence-band top and 1.22 eV below the conduction-band bottom. It takes more than one electron at once (negative U), and there the charge 0 lies 0.49 eV higher.", "Counting from the valence-band top, the study from r²SCAN's energies, in the same gap, has (+1/−1) at 5.39 eV.", "At a charge of +1, it has 5 O at 1.81 to 1.92 Å, where Mg had 5 O at 1.99 to 2.05 Å. At a charge of −1, it has 5 O at 1.77 to 1.97 Å, where Mg had 5 O at 1.99 to 2.05 Å.", "HSE06 often makes so wide a gap too narrow, by a few tenths of an eV or, in the widest, by over 2 eV, so levels may lie further from one edge or both than is given, and one just inside the true gap may be missed."], "on_the_method": {"known_error": "Twenty donors' levels were 0.13 eV from measured ones on average, but the eight deeper than 0.1 eV were 0.3 off and the worst 1.2."}}, "run_times": {"this_property": ["Our DFT code, r²SCAN single point (36 atoms, 24 k-points): 11 s on 4 vCPUs (AMD EPYC).", "Our DFT code, HSE06 single point with band energies (36 atoms, 12 k-points, bands at 2 k-points): 89 s on 16 vCPUs (AMD EPYC).", "Our DFT code, r²SCAN single point with band energies (36 atoms, 60 k-points, bands at 4 k-points): 10 s on 16 vCPUs (AMD EPYC).", "Our DFT code, r²SCAN DFPT Γ-point phonons, permittivity and Born charges with their ground state (36 atoms, 24 k-points, further k-points of its own for the field's response): 1.8 min on 16 vCPUs (AMD EPYC).", "pydefect, finite-size charge corrections, 12 runs: 2 to 3 s each on 4 vCPUs (AMD EPYC), summing to 31 s.", "Its runs, timed or not, include those on the perfect crystal, and the semilocal search for the defect's structures."]}}